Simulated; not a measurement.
{"formula": "Zr2NiPt", "space_group": "P2_1/m", "property": "Bader charges", "method": {"name": "r²SCAN, with Bader's analysis of the density", "program": "our DFT code", "known_error": "In our tests on over 100 crystals, our DFT code's and VASP's mean charges of an element differed by 0.01 e in the median, and by about 0.3 e at most, in perchlorates, where our DFT code's match a calculation with all the electrons."}, "notes": ["Sites are numbered by element in the order of the structure's list, and are given only where an element's atoms differ by 0.05 e or more.", "A Bader charge is not an oxidation state: in a salt it's usually smaller, and in an alloy it also counts how the atoms share the space.", "Our own script averages the atoms' charges, and gives any maximum of the density on a bond between two like atoms of a non-metal or metalloid to those atoms.", "Electrons between the atoms, as in an electride, count as an atom's unless the density has a maximum there.", "The values leave out spin–orbit coupling."], "structure": {"cell": {"a": 5.394, "b": 4.161, "c": 6.737, "beta": 108.49}, "sites": [["Zr", "2e", 0.214, 0.25, 0.433], ["Zr", "2e", 0.223, 0.25, 0.9261], ["Ni", "2e", 0.6797, 0.25, 0.2977], ["Pt", "2e", 0.6712, 0.25, 0.7907]], "relaxed_in": "r²SCAN", "starting_structure": "a calculated one from the Alexandria database"}, "values": {"mean_charges_e": {"Zr": 1.64, "Ni": -1.19, "Pt": -2.08}, "charges_of_unlike_sites_e": {"Zr1": 1.6, "Zr2": 1.67}, "mean_basin_volumes_Å3": {"Zr": 14.0, "Ni": 18.1, "Pt": 25.6}}, "ground_state": {"method": "r²SCAN", "program": "our DFT code", "energy_above_hull_meV_per_atom": 2, "magnetic_order": "none"}, "run_times": {"this_property": ["Our DFT code, r²SCAN single point with Bader charges (8 atoms, 616 k-points): 17 s on 16 vCPUs (AMD EPYC)."]}}